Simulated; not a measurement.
{"formula": "NiIr2", "space_group": "C2/m", "property": "electric field gradients and quadrupole couplings", "method": {"name": "r²SCAN", "program": "our DFT code", "known_error": "These runs use our DFT code's usual PAW data, as the ground state did."}, "notes": ["The gradients are for atoms at rest. Vzz is the tensor's principal value of largest size. A coupling is the size of eQVzz/h, for the isotope's tabulated quadrupole moment Q (Stone, IAEA, INDC(NDS)-0833, 2021). A site's number counts its element's sites in the structure's order.", "Spin–orbit coupling is left out, which can move the gradients at and beside Ir. In our tests it moved some heavy elements' by next to nothing, and Bi's in Bi₂Se₃ by over half.", "The gradients are those of the magnetic state, whose order, uneven filling of the orbitals or slight distortion can give a site a gradient or an asymmetry that the structure's symmetry forbids. Where it makes a site's atoms differ, the largest is given. An NQR line leaves out the hyperfine field of that order, which would split it.", "The remaining notes are on the crystal's structure and ground state.", "r²SCAN can give a metal moments that are too large, or that the real one lacks, and can choose the wrong order."], "caution": "Some of these results are doubtful; see the notes after them.", "structure": {"cell": {"a": 9.675, "b": 2.704, "c": 6.29, "beta": 105.87}, "sites": [["Ni", "4i", 0.1924, 0, 0.1366], ["Ir", "4i", 0.1404, 0, 0.5332], ["Ir", "4i", 0.4715, 0, 0.1888]], "relaxed_in": "r²SCAN", "starting_structure": "a calculated one from the Alexandria database"}, "values": {"sites": {"Ni": {"Vzz_1e21_V_per_m2": -2.0, "asymmetry": 0.56, "isotope": "61Ni", "quadrupole_coupling_size_MHz": 7.82, "highest_NQR_line_MHz": 4.11}, "Ir1": {"Vzz_1e21_V_per_m2": 3.76, "asymmetry": 0.85, "Vzz_axis": "at 31° to its shortest bond (to Ni)", "isotope": "191Ir", "quadrupole_coupling_size_MHz": 74.3, "highest_NQR_line_MHz": 41.4}, "Ir2": {"Vzz_1e21_V_per_m2": 1.99, "asymmetry": 0.79, "Vzz_axis": "at 60° to its shortest bond (to Ir)", "isotope": "191Ir", "quadrupole_coupling_size_MHz": 39.2, "highest_NQR_line_MHz": 21.6}}}, "ground_state": {"method": "r²SCAN", "program": "our DFT code", "energy_above_hull_meV_per_atom": 78, "magnetic_order": "antiferromagnetic", "kind_of_order_is_decided_in_this_method": false}, "notes_on_the_results": {"notes": ["By Löwdin's projections in our DFT code, Ir1's d orbitals hold 7.88 electrons, and dxy + dx²−y² − (dxz + dyz)/2 − dz² is −0.10, with z along the axis of Vzz; Ir2's d orbitals hold 7.91 electrons, and dxy + dx²−y² − (dxz + dyz)/2 − dz² is −0.04, with z along the axis of Vzz. These counts move charge from anions to cations, so they compare only between sites with like neighbours, and to about 0.03 electron. A positive imbalance makes Vzz more positive, but uneven p orbitals, which aren't counted, often outweigh it.", "The gradient at Ir1 and Ir2 is less sure than the known error says.", "The gradient at Ni is less sure than the known error says. In our repeats of gradients over 0.3 × 10²¹ V/m² that passed our other checks, our DFT code's and VASP's sizes differed by over a quarter at 17 of 48 sites of Ni, against 4% of the sites of most other elements.", "At Ni, a coarser mesh of k-points may change the gradient by up to a quarter, or by 0.04 × 10²¹ V/m² where it is small.", "Where the asymmetry is near 1, Vzz's sign and axis say little.", "The remaining notes are on the crystal's structure and ground state.", "Another structure of this formula, one from Alexandria in space group Immm, lies 71 meV per atom below the crystal.", "The magnetic order is undecided, since the lowest states are too close to rank with confidence."]}, "run_times": {"this_property": ["Our DFT code, r²SCAN single point with electric field gradients (12 atoms, 1,200 k-points, spin-polarised): 1.9 min on 16 vCPUs (Intel Xeon).", "Our DFT code, r²SCAN single point with electric field gradients on a coarser k-mesh as a check (12 atoms, 576 k-points, spin-polarised): 42 s on 16 vCPUs (Intel Xeon).", "Our DFT code, r²SCAN single point (12 atoms, 576 k-points, spin-polarised): 47 s on 16 vCPUs (AMD EPYC).", "Together these used 54 vCPU-minutes."]}}